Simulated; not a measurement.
{"material": "ScSi on H-terminated diamond(001)", "family": "contacts to diamond", "design": {"semiconductor": "diamond", "face": "(001)", "contact": "ScSi", "termination": "H"}, "name": "ScSi on H-terminated diamond(001)", "semiconductor": "diamond", "semiconductor_face": "(001)", "contact": "ScSi", "contact_structure": "CrB type", "contact_space_group": "Cmcm", "spin": "none, so any magnetic order is left out", "terminating_element": "H", "segregated_element": null, "method": "Periodic cells of alternating semiconductor and contact, each with two interfaces and its own orientation of the contact, which takes the strain. The learned potential PET-MAD chose each cell's endings and arrangement. Our DFT code then relaxed all but the semiconductor's middle in r²SCAN (PAW, 480 eV). The shape in which cell 2 was searched couldn't hold the diamond's dimers in straight rows, so after its relaxation it was doubled, its dimers were aligned, and the potential and then r²SCAN relaxed it again, on the same k-points. A barrier joins r²SCAN's Fermi level to the bulk's HSE06 band edges through the electrostatic potential in that middle, with spin–orbit coupling in the valence edge. It and the interface energy are means of the cell's two interfaces. The interface energy is against the bulk semiconductor and the strained contact, whose strain energy is the learned potential's, at the chemical potentials given, which are in the middle of any range that is left free, and against the pure element for any added atoms. That with no reservoir has each cell at the potentials that favour it least, of those that the two crystals allow. A relaxation has settled once its forces are under 0.12 eV/Å and the next step promises under 0.03 eV, or once they are under 0.35 eV/Å and two steps have gained under 0.03 eV.", "check_against_measurements": {"summary": "This method failed its comparison with measurements on such contacts. Against published hole barriers of 38 contacts on bare or terminated diamond, it was 0.62 eV off (root mean square), and 0.31 eV too high on average. The difference between two contacts or terminations was 0.66 eV off, which ties with the 0.67 eV of predicting none. Compounds and interface energies are unchecked. That comparison came before terminated faces were made to keep their order, and a rerun of most of those cases was no better. The calculated gap is 5.30 eV, against a measured 5.47 (as quoted by Baumann and Nemanich, Journal of Applied Physics 83, 2072, 1998). So these values are this method's, and aren't known to be a real contact's.", "properties": {}}, "notes": ["every interface is clean and at 0 K; the search lets the outer 3 to 4 Å of each crystal mix, which for a reactive metal can take up most or all of the contact, as that may be only 11 Å thick", "the search is short and can miss the lowest arrangement, and the barriers have no image lowering or band bending", "the k-mesh is shifted to leave out the zone's centre, so states at a band's very edge aren't sampled; a negative barrier means that the Fermi level lies in the band, and its size is rough", "VASP supplied the band edges' small steps from the k-mesh to the true extrema, and the spin–orbit shift", "each face has one terminating atom for each of its outer atoms, and the search favoured arrangements that keep that layer on it under the contact"], "caution": "Some of these results are doubtful; see the notes after them.", "electron_barrier_eV": 3.87, "hole_barrier_eV": 1.43, "hse06_band_gap_eV": 5.3, "interface_energy_J_per_m2": 1.62, "interface_energy_with_no_reservoir_J_per_m2": 1.62, "values_are": "means over the cells", "cells_without_a_result": 0, "barrier_standard_error_eV": 0.88, "barrier_standard_error_is": "from these cells' scatter", "chemical_potentials_against_the_elements_eV": {"C": 0.0, "Sc": -0.89, "Si": -0.89}, "cells": [{"contact_face": "(111)", "contact_strains_percent": [-2.6, -6.3], "area_angstrom2": 50.7, "formula": "C160H16Sc20Si20", "electron_barrier_eV": 4.92, "hole_barrier_eV": 0.38, "interface_energy_J_per_m2": 1.43, "k_mesh": [6, 4, 1], "largest_force_eV_per_angstrom": 0.299, "relaxation_settled": true, "thickest_mixed_layer_angstrom": 0.0, "contact_atoms": 40, "contact_atoms_over_3.6_angstrom_from_the_semiconductors": 40, "structure_from_the_learned_potential": {"lattice_angstrom": [[-5.035, 0.0, 0.0], [-2.518, -10.071, 0.0], [1.519, 3.166, 36.148]], "species": ["Sc", "Sc", "Si", "Si", "Si", "Si", "Sc", "Sc", "Sc", "Sc", "Si", "Si", "H", "H", "H", "H", "H", "H", "H", "H", "C", "C", "C", "C", "C", "C", "C", "C", "C", "C", "C", "C", "C", "C", "C", "C", "C", "C", "C", "C", "C", "C", "C", "C", "C", "C", "C", "C", "C", "C", "C", "C", "C", "C", "C", "C", "C", "C", "C", "C", "C", "C", "C", "C", "C", "C", "C", "C", "C", "C", "C", "C", "C", "C", "C", "C", "C", "C", "C", "C", "C", "C", "C", "C", "C", "C", "C", "C", "C", "C", "C", "C", "C", "C", "C", "C", "C", "C", "C", "C", "C", "C", "C", "C", "C", "C", "C", "C", "C", "C", "C", "C", "C", "C", "C", "C", "C", "C", "C", "C", "C", "C", "C", "C", "C", "C", "C", "C", "C", "C", "C", "C", "C", "C", "C", "C", "C", "C", "C", "C", "C", "C", "C", "C", "C", "C", "C", "C", "C", "C", "C", "C", "C", "C", "C", "C", "C", "C", "C", "C", "C", "C", "C", "C", "C", "C", "C", "C", "C", "C", "C", "C", "C", "C", "C", "C", "C", "C", "C", "C", "H", "H", "H", "H", "H", "H", "H", "H", "Si", "Si", "Sc", "Sc", "Sc", "Sc", "Si", "Si", "Si", "Si", "Sc", "Sc", "Sc", "Sc", "Si", "Si", "Si", "Si", "Sc", "Sc", "Sc", "Sc", "Si", "Si", "Si", "Si", "Sc", "Sc"], "cartesian_positions_angstrom": [[-5.182, -1.266, -14.661], [-6.443, -6.3, -14.658], [-6.524, -8.958, -14.541], [-5.265, -3.923, -14.534], [-5.167, -8.091, -12.754], [-3.904, -3.059, -12.748], [-2.656, -0.721, -12.734], [-3.915, -5.758, -12.728], [-2.663, -8.8, -12.09], [-1.401, -3.765, -12.078], [-5.202, -1.355, -11.766], [-6.461, -6.393, -11.749], [-6.291, -7.565, -8.946], [-3.764, -10.06, -8.939], [-3.776, -7.565, -8.952], [-3.778, -2.537, -8.941], [-6.29, -10.055, -8.936], [-1.26, -5.032, -8.935], [-3.779, -5.024, -8.938], [-1.251, -2.528, -8.934], [-6.291, -8.004, -7.944], [-3.772, -9.618, -7.938], [-3.773, -8.0, -7.946], [-6.29, -9.619, -7.934], [-3.775, -4.589, -7.934], [-1.257, -4.583, -7.938], [-1.257, -2.968, -7.932], [-3.777, -2.972, -7.938], [-5.032, -7.648, -7.131], [-2.514, -7.651, -7.13], [-2.512, -9.975, -7.124], [-5.032, -9.978, -7.126], [-5.033, -2.609, -7.128], [-2.516, -4.945, -7.128], [-2.515, -2.61, -7.128], [-5.034, -4.942, -7.129], [-2.52, -6.297, -6.316], [-5.035, -6.296, -6.32], [-2.517, -1.26, -6.313], [-5.035, -1.259, -6.316], [-5.032, -8.812, -6.141], [-2.512, -8.811, -6.136], [-2.521, -3.777, -6.143], [-5.036, -3.776, -6.143], [-3.78, -1.258, -5.386], [-3.777, -6.297, -5.385], [-1.256, -1.255, -5.388], [-6.294, -6.298, -5.391], [-3.773, -8.811, -5.29], [-6.289, -8.813, -5.29], [-1.261, -3.778, -5.292], [-3.779, -3.775, -5.296], [-3.776, -7.545, -4.445], [-1.258, -0.009, -4.446], [-3.776, -0.008, -4.446], [-3.778, -2.51, -4.448], [-1.26, -2.507, -4.452], [-6.294, -7.544, -4.448], [-6.295, -5.049, -4.45], [-3.777, -5.042, -4.451], [-5.036, -10.071, -3.561], [-5.036, -7.553, -3.561], [-5.036, -5.036, -3.561], [-2.518, -10.071, -3.561], [-2.518, -7.553, -3.561], [-2.518, -5.036, -3.561], [-2.518, -2.518, -3.561], [-5.036, -2.518, -3.561], [-5.036, -8.812, -2.67], [-5.036, -6.294, -2.67], [-5.036, -3.777, -2.67], [-2.518, -8.812, -2.67], [-2.518, -6.294, -2.67], [-2.518, -3.777, -2.67], [-2.518, -1.259, -2.67], [-5.036, -1.259, -2.67], [-1.259, -1.259, -1.78], [-3.777, -8.812, -1.78], [-3.777, -6.294, -1.78], [-3.777, -1.259, -1.78], [-6.294, -8.812, -1.78], [-6.294, -6.294, -1.78], [-1.259, -3.777, -1.78], [-3.777, -3.777, -1.78], [-3.777, -10.071, -0.89], [-3.777, -7.553, -0.89], [-3.777, -5.036, -0.89], [-3.777, 0.0, -0.89], [-6.294, -7.553, -0.89], [-6.294, -5.036, -0.89], [-1.259, -2.518, -0.89], [-3.777, -2.518, -0.89], [-5.036, -2.518, 0.0], [-2.518, -10.071, 0.0], [-2.518, -7.553, 0.0], [-2.518, -2.518, 0.0], [-5.036, -10.071, 0.0], [-5.036, -7.553, 0.0], [-5.036, -5.036, 0.0], [-2.518, -5.036, 0.0], [-5.036, -1.259, 0.89], [-2.518, -8.812, 0.89], [-2.518, -6.294, 0.89], [-2.518, -1.259, 0.89], [-5.036, -8.812, 0.89], [-5.036, -6.294, 0.89], [-5.036, -3.777, 0.89], [-2.518, -3.777, 0.89], [-3.777, -3.777, 1.78], [-3.777, -1.259, 1.78], [-6.294, -8.812, 1.78], [-1.259, -3.777, 1.78], [-1.259, -1.259, 1.78], [-3.777, -8.812, 1.78], [-3.777, -6.294, 1.78], [-6.294, -6.294, 1.78], [-3.777, -2.518, 2.67], [-6.294, -10.071, 2.67], [-6.294, -7.553, 2.67], [-1.259, -2.518, 2.67], [-3.777, -10.071, 2.67], [-3.777, -7.553, 2.67], [-3.777, -5.036, 2.67], [-1.259, -5.036, 2.67], [-2.518, -5.036, 3.561], [-2.518, -2.518, 3.561], [-5.036, -10.071, 3.561], [-5.036, -5.036, 3.561], [-5.036, -2.518, 3.561], [-2.518, -10.071, 3.561], [-2.518, -7.553, 3.561], [-5.036, -7.553, 3.561], [-2.517, -8.827, 4.448], [-5.037, -3.789, 4.451], [-5.036, -6.281, 4.451], [-2.517, -3.79, 4.45], [-2.52, -6.281, 4.449], [-5.034, -1.245, 4.444], [-2.521, -1.247, 4.446], [-5.035, -8.824, 4.448], [-3.776, -8.829, 5.337], [-3.778, -6.277, 5.336], [-3.777, -3.792, 5.336], [-3.779, -1.242, 5.34], [-1.258, -3.792, 5.338], [-6.294, -6.282, 5.338], [-6.294, -8.829, 5.337], [-1.261, -1.239, 5.333], [-3.774, -2.517, 6.17], [-6.297, -7.558, 6.172], [-1.258, -2.516, 6.169], [-3.778, -7.55, 6.171], [-3.779, -5.035, 6.278], [-6.295, -5.036, 6.274], [-3.78, -10.071, 6.282], [-3.778, 0.001, 6.284], [-5.034, -2.522, 7.024], [-2.521, -7.553, 7.021], [-2.517, -2.516, 7.023], [-5.038, -7.549, 7.021], [-2.518, -5.038, 7.195], [-5.038, -5.034, 7.198], [-5.036, -10.067, 7.204], [-7.555, -10.069, 7.202], [-2.518, -6.388, 8.006], [-2.522, -3.685, 8.009], [-5.037, -1.352, 8.006], [-5.036, -3.685, 8.014], [-2.517, -1.35, 8.008], [-5.04, -6.387, 8.011], [-2.522, -8.715, 8.012], [-5.035, -8.71, 8.011], [-6.3, -6.748, 8.814], [-3.778, -8.36, 8.82], [-3.775, -1.711, 8.811], [-3.777, -3.326, 8.82], [-1.26, -1.713, 8.814], [-6.294, -8.357, 8.818], [-3.778, -6.743, 8.813], [-1.262, -3.329, 8.819], [-6.295, -6.295, 9.809], [-3.768, -8.802, 9.82], [-3.779, -1.27, 9.812], [-1.262, -1.264, 9.808], [-6.3, -8.804, 9.816], [-3.781, -6.302, 9.815], [-3.774, -3.774, 9.82], [-1.26, -3.763, 9.822], [-6.136, -4.926, 12.634], [-7.395, -9.964, 12.653], [-6.17, -7.554, 12.948], [-4.906, -2.518, 12.964], [-3.65, -5.56, 13.61], [-2.392, -0.525, 13.617], [-3.664, -8.257, 13.619], [-2.401, -3.225, 13.625], [-2.305, -7.391, 15.41], [-1.046, -2.356, 15.417], [-6.158, -5.015, 15.543], [-7.418, -10.049, 15.547], [-4.896, -8.126, 16.186], [-3.638, -3.092, 16.188], [-3.733, -5.749, 16.356], [-2.476, -0.714, 16.36], [-2.304, -4.888, 18.046], [-3.563, -9.924, 18.047], [-1.136, -2.516, 18.19], [-2.395, -7.551, 18.185], [-4.91, -5.634, 18.839], [-3.652, -0.598, 18.843], [-3.743, -3.26, 18.982], [-5.002, -8.295, 18.98], [-2.314, -2.4, 20.672], [-3.571, -7.435, 20.668], [-1.153, -0.023, 20.842], [-2.412, -5.058, 20.84]]}, "structure_relaxed_in_r2scan": {"lattice_angstrom": [[-5.035, 0.0, 0.0], [-2.518, -10.071, 0.0], [1.511, 3.132, 36.168]], "species": ["Sc", "Sc", "Si", "Si", "Si", "Si", "Sc", "Sc", "Sc", "Sc", "Si", "Si", "H", "H", "H", "H", "H", "H", "H", "H", "C", "C", "C", "C", "C", "C", "C", "C", "C", "C", "C", "C", "C", "C", "C", "C", "C", "C", "C", "C", "C", "C", "C", "C", "C", "C", "C", "C", "C", "C", "C", "C", "C", "C", "C", "C", "C", "C", "C", "C", "C", "C", "C", "C", "C", "C", "C", "C", "C", "C", "C", "C", "C", "C", "C", "C", "C", "C", "C", "C", "C", "C", "C", "C", "C", "C", "C", "C", "C", "C", "C", "C", "C", "C", "C", "C", "C", "C", "C", "C", "C", "C", "C", "C", "C", "C", "C", "C", "C", "C", "C", "C", "C", "C", "C", "C", "C", "C", "C", "C", "C", "C", "C", "C", "C", "C", "C", "C", "C", "C", "C", "C", "C", "C", "C", "C", "C", "C", "C", "C", "C", "C", "C", "C", "C", "C", "C", "C", "C", "C", "C", "C", "C", "C", "C", "C", "C", "C", "C", "C", "C", "C", "C", "C", "C", "C", "C", "C", "C", "C", "C", "C", "C", "C", "C", "C", "C", "C", "C", "C", "H", "H", "H", "H", "H", "H", "H", "H", "Si", "Si", "Sc", "Sc", "Sc", "Sc", "Si", "Si", "Si", "Si", "Sc", "Sc", "Sc", "Sc", "Si", "Si", "Si", "Si", "Sc", "Sc", "Sc", "Sc", "Si", "Si", "Si", "Si", "Sc", "Sc"], "cartesian_positions_angstrom": [[-5.17, -1.243, -14.674], [-6.429, -6.278, -14.674], [-6.53, -8.929, -14.55], [-5.271, -3.893, -14.548], [-5.156, -8.092, -12.733], [-3.896, -3.057, -12.731], [-2.656, -0.706, -12.755], [-3.915, -5.741, -12.754], [-2.641, -8.775, -12.073], [-1.381, -3.738, -12.068], [-5.174, -1.341, -11.785], [-6.434, -6.376, -11.787], [-6.29, -7.578, -8.961], [-3.773, -10.048, -8.945], [-3.783, -7.567, -8.956], [-3.78, -2.544, -8.959], [-6.303, -10.047, -8.949], [-1.256, -5.021, -8.939], [-3.777, -5.009, -8.956], [-1.253, -2.533, -8.946], [-6.294, -8.005, -7.954], [-3.774, -9.615, -7.94], [-3.778, -7.996, -7.948], [-6.296, -9.623, -7.94], [-3.778, -4.582, -7.948], [-1.257, -4.584, -7.935], [-1.256, -2.967, -7.941], [-3.779, -2.963, -7.949], [-5.041, -7.642, -7.14], [-2.514, -7.644, -7.14], [-2.519, -9.981, -7.132], [-5.034, -9.978, -7.133], [-5.032, -2.61, -7.132], [-2.521, -4.944, -7.136], [-2.52, -2.613, -7.134], [-5.032, -4.944, -7.132], [-2.518, -6.295, -6.324], [-5.039, -6.296, -6.325], [-2.516, -1.26, -6.319], [-5.036, -1.26, -6.321], [-5.036, -8.807, -6.144], [-2.517, -8.808, -6.144], [-2.519, -3.779, -6.138], [-5.036, -3.777, -6.14], [-3.778, -1.257, -5.396], [-3.779, -6.297, -5.398], [-1.256, -1.261, -5.391], [-6.294, -6.29, -5.396], [-3.778, -8.812, -5.296], [-6.293, -8.81, -5.293], [-1.258, -3.779, -5.294], [-3.779, -3.775, -5.29], [-3.776, -7.546, -4.448], [-1.26, -0.006, -4.45], [-3.776, -0.008, -4.45], [-3.776, -2.506, -4.45], [-1.259, -2.513, -4.448], [-6.295, -7.541, -4.45], [-6.295, -5.043, -4.448], [-3.776, -5.046, -4.451], [-5.036, -10.071, -3.561], [-5.036, -7.553, -3.561], [-5.036, -5.036, -3.561], [-2.518, -10.071, -3.561], [-2.518, -7.553, -3.561], [-2.518, -5.036, -3.561], [-2.518, -2.518, -3.561], [-5.036, -2.518, -3.561], [-5.036, -8.812, -2.67], [-5.036, -6.294, -2.67], [-5.036, -3.777, -2.67], [-2.518, -8.812, -2.67], [-2.518, -6.294, -2.67], [-2.518, -3.777, -2.67], [-2.518, -1.259, -2.67], [-5.036, -1.259, -2.67], [-1.259, -1.259, -1.78], [-3.777, -8.812, -1.78], [-3.777, -6.294, -1.78], [-3.777, -1.259, -1.78], [-6.294, -8.812, -1.78], [-6.294, -6.294, -1.78], [-1.259, -3.777, -1.78], [-3.777, -3.777, -1.78], [-3.777, -10.071, -0.89], [-3.777, -7.553, -0.89], [-3.777, -5.036, -0.89], [-3.777, 0.0, -0.89], [-6.294, -7.553, -0.89], [-6.294, -5.036, -0.89], [-1.259, -2.518, -0.89], [-3.777, -2.518, -0.89], [-5.036, -2.518, 0.0], [-2.518, -10.071, 0.0], [-2.518, -7.553, 0.0], [-2.518, -2.518, 0.0], [-5.036, -10.071, 0.0], [-5.036, -7.553, 0.0], [-5.036, -5.036, 0.0], [-2.518, -5.036, 0.0], [-5.036, -1.259, 0.89], [-2.518, -8.812, 0.89], [-2.518, -6.294, 0.89], [-2.518, -1.259, 0.89], [-5.036, -8.812, 0.89], [-5.036, -6.294, 0.89], [-5.036, -3.777, 0.89], [-2.518, -3.777, 0.89], [-3.777, -3.777, 1.78], [-3.777, -1.259, 1.78], [-6.294, -8.812, 1.78], [-1.259, -3.777, 1.78], [-1.259, -1.259, 1.78], [-3.777, -8.812, 1.78], [-3.777, -6.294, 1.78], [-6.294, -6.294, 1.78], [-3.777, -2.518, 2.67], [-6.294, -10.071, 2.67], [-6.294, -7.553, 2.67], [-1.259, -2.518, 2.67], [-3.777, -10.071, 2.67], [-3.777, -7.553, 2.67], [-3.777, -5.036, 2.67], [-1.259, -5.036, 2.67], [-2.518, -5.036, 3.561], [-2.518, -2.518, 3.561], [-5.036, -10.071, 3.561], [-5.036, -5.036, 3.561], [-5.036, -2.518, 3.561], [-2.518, -10.071, 3.561], [-2.518, -7.553, 3.561], [-5.036, -7.553, 3.561], [-2.519, -8.828, 4.461], [-5.037, -3.791, 4.45], [-5.034, -6.28, 4.451], [-2.518, -3.791, 4.455], [-2.516, -6.278, 4.452], [-5.033, -1.243, 4.452], [-2.516, -1.246, 4.457], [-5.035, -8.825, 4.46], [-3.778, -8.826, 5.353], [-3.774, -6.284, 5.341], [-3.779, -3.787, 5.338], [-3.778, -1.242, 5.342], [-1.257, -3.79, 5.34], [-6.292, -6.282, 5.34], [-6.294, -8.823, 5.35], [-1.254, -1.247, 5.34], [-3.775, -2.517, 6.18], [-6.293, -7.55, 6.188], [-1.257, -2.519, 6.182], [-3.776, -7.552, 6.186], [-3.776, -5.034, 6.286], [-6.296, -5.036, 6.288], [-3.769, -10.077, 6.296], [-3.769, 0.0, 6.296], [-5.032, -2.52, 7.04], [-2.518, -7.555, 7.036], [-2.517, -2.522, 7.037], [-5.033, -7.558, 7.037], [-2.518, -5.033, 7.22], [-5.036, -5.031, 7.218], [-5.029, -10.08, 7.228], [-7.544, -10.078, 7.228], [-2.521, -6.385, 8.025], [-2.516, -3.686, 8.036], [-5.034, -1.356, 8.039], [-5.036, -3.686, 8.037], [-2.516, -1.359, 8.035], [-5.032, -6.386, 8.025], [-2.518, -8.722, 8.028], [-5.031, -8.727, 8.028], [-6.296, -6.749, 8.831], [-3.776, -8.365, 8.839], [-3.773, -1.715, 8.842], [-3.776, -3.331, 8.846], [-1.258, -1.719, 8.838], [-6.29, -8.368, 8.833], [-3.775, -6.746, 8.839], [-1.258, -3.334, 8.849], [-6.296, -6.32, 9.838], [-3.778, -8.783, 9.85], [-3.772, -1.28, 9.847], [-1.255, -1.291, 9.844], [-6.291, -8.804, 9.837], [-3.774, -6.321, 9.848], [-3.778, -3.751, 9.859], [-1.263, -3.76, 9.856], [-6.158, -4.927, 12.639], [-7.418, -9.962, 12.637], [-6.177, -7.563, 12.916], [-4.917, -2.528, 12.922], [-3.642, -5.561, 13.604], [-2.383, -0.525, 13.605], [-3.662, -8.245, 13.579], [-2.402, -3.21, 13.581], [-2.287, -7.409, 15.396], [-1.028, -2.373, 15.398], [-6.164, -5.024, 15.524], [-7.424, -10.059, 15.523], [-4.876, -8.146, 16.163], [-3.617, -3.111, 16.163], [-3.727, -5.764, 16.33], [-2.469, -0.728, 16.33], [-2.299, -4.899, 18.044], [-3.558, -9.934, 18.044], [-1.154, -2.522, 18.183], [-2.413, -7.557, 18.182], [-4.893, -5.649, 18.832], [-3.634, -0.614, 18.833], [-3.748, -3.272, 18.972], [-5.007, -8.307, 18.972], [-2.319, -2.407, 20.686], [-3.578, -7.443, 20.686], [-1.171, -0.025, 20.854], [-2.43, -5.06, 20.853]]}}, {"contact_face": "(001)", "contact_strains_percent": [2.6, -6.1], "area_angstrom2": 76.1, "formula": "C216H24Sc32Si32", "electron_barrier_eV": 4.57, "hole_barrier_eV": 0.73, "interface_energy_J_per_m2": 1.52, "k_mesh": [6, 2, 1], "largest_force_eV_per_angstrom": 0.338, "relaxation_settled": true, "thickest_mixed_layer_angstrom": 0.0, "contact_atoms": 64, "contact_atoms_over_3.6_angstrom_from_the_semiconductors": 64, "structure_from_the_learned_potential": {"lattice_angstrom": [[-5.035, 0.0, 0.0], [-5.035, -15.106, 0.0], [1.34, -1.709, 35.945]], "species": ["Si", "Si", "Sc", "Sc", "Sc", "Sc", "Si", "Si", "H", "H", "H", "H", "H", "H", "C", "C", "C", "C", "C", "C", "C", "C", "C", "C", "C", "C", "C", "C", "C", "C", "C", "C", "C", "C", "C", "C", "C", "C", "C", "C", "C", "C", "C", "C", "C", "C", "C", "C", "C", "C", "C", "C", "C", "C", "C", "C", "C", "C", "C", "C", "C", "C", "C", "C", "C", "C", "C", "C", "C", "C", "C", "C", "C", "C", "C", "C", "C", "C", "C", "C", "C", "C", "C", "C", "C", "C", "C", "C", "C", "C", "C", "C", "C", "C", "C", "C", "C", "C", "C", "C", "C", "C", "C", "C", "C", "C", "C", "C", "C", "C", "C", "C", "C", "C", "C", "C", "C", "C", "C", "C", "C", "C", "H", "H", "H", "H", "H", "H", "Si", "Si", "Sc", "Sc", "Sc", "Sc", "Si", "Si", "Si", "Si", "Sc", "Sc", "Sc", "Sc", "Si", "Si", "Si", "Si", "Sc", "Sc", "Sc", "Sc", "Si", "Si", "Si", "Si", "Sc", "Sc", "Sc", "Sc", "Si", "Si", "H", "H", "H", "H", "H", "H", "C", "C", "C", "C", "C", "C", "C", "C", "C", "C", "C", "C", "C", "C", "C", "C", "C", "C", "C", "C", "C", "C", "C", "C", "C", "C", "C", "C", "C", "C", "C", "C", "C", "C", "C", "C", "C", "C", "C", "C", "C", "C", "C", "C", "C", "C", "C", "C", "C", "C", "C", "C", "C", "C", "C", "C", "C", "C", "C", "C", "C", "C", "C", "C", "C", "C", "C", "C", "C", "C", "C", "C", "C", "C", "C", "C", "C", "C", "C", "C", "C", "C", "C", "C", "C", "C", "C", "C", "C", "C", "C", "C", "C", "C", "C", "C", "C", "C", "C", "C", "C", "C", "C", "C", "C", "C", "C", "C", "H", "H", "H", "H", "H", "H", "Si", "Si", "Sc", "Sc", "Sc", "Sc", "Si", "Si", "Si", "Si", "Sc", "Sc", "Sc", "Sc", "Si", "Si", "Si", "Si", "Sc", "Sc", "Sc", "Sc", "Si", "Si"], "cartesian_positions_angstrom": [[-2.488, -3.229, -12.925], [-3.753, 0.547, -12.904], [-5.075, -2.076, -12.908], [-3.81, -5.863, -12.907], [-6.385, -4.926, -11.114], [-2.614, -1.157, -11.094], [-3.798, -3.709, -11.032], [-5.055, 0.069, -10.99], [-2.538, -5.034, -8.059], [0.03, 0.002, -8.063], [-5.002, -2.502, -8.072], [-5.016, -5.026, -8.058], [-2.524, 0.011, -8.064], [-2.528, -2.526, -8.059], [-2.97, -7.549, -7.056], [-4.579, -2.509, -7.062], [-2.966, -5.029, -7.05], [-4.583, -5.03, -7.052], [-4.588, -7.551, -7.051], [-2.966, -2.519, -7.056], [-4.934, -3.771, -6.245], [-2.602, -3.773, -6.245], [-2.616, -6.29, -6.242], [-4.945, -6.288, -6.246], [-4.941, -1.252, -6.245], [-2.607, -1.258, -6.251], [-3.774, -1.252, -5.261], [-3.77, -3.769, -5.257], [-6.297, -6.289, -5.424], [-3.78, -6.286, -5.258], [-1.259, -1.252, -5.429], [-6.287, -3.768, -5.428], [-3.777, -2.509, -4.41], [-3.777, 0.005, -4.404], [-3.778, -5.032, -4.404], [-6.294, -5.025, -4.497], [-3.777, -7.548, -4.409], [-1.259, -2.51, -4.494], [-5.036, -5.036, -3.561], [-5.036, -2.518, -3.561], [-2.518, -5.036, -3.561], [-2.518, -2.518, -3.561], [-2.518, 0.0, -3.561], [0.0, 0.0, -3.561], [-5.036, -3.777, -2.67], [-5.036, -1.259, -2.67], [-2.518, -3.777, -2.67], [-2.518, -1.259, -2.67], [-5.036, -6.294, -2.67], [-2.518, -6.294, -2.67], [-3.777, -6.294, -1.78], [-3.777, -3.777, -1.78], [-6.294, -6.294, -1.78], [-6.294, -3.777, -1.78], [-1.259, -1.259, -1.78], [-3.777, -1.259, -1.78], [-3.777, -5.036, -0.89], [-3.777, -2.518, -0.89], [-6.294, -5.036, -0.89], [-1.259, -2.518, -0.89], [-1.259, 0.0, -0.89], [-3.777, 0.0, -0.89], [-2.518, -7.553, 0.0], [-2.518, -5.036, 0.0], [-5.036, -7.553, 0.0], [-5.036, -5.036, 0.0], [-5.036, -2.518, 0.0], [-2.518, -2.518, 0.0], [-2.518, -6.294, 0.89], [-2.518, -3.777, 0.89], [-5.036, -6.294, 0.89], [-5.036, -3.777, 0.89], [-5.036, -1.259, 0.89], [-2.518, -1.259, 0.89], [-3.777, -1.259, 1.78], [-6.294, -6.294, 1.78], [-1.259, -1.259, 1.78], [-3.777, -6.294, 1.78], [-3.777, -3.777, 1.78], [-1.259, -3.777, 1.78], [-6.294, -7.553, 2.67], [-6.294, -5.036, 2.67], [-3.777, -7.553, 2.67], [-3.777, -5.036, 2.67], [-3.777, -2.518, 2.67], [-1.259, -2.518, 2.67], [-2.518, -2.518, 3.561], [-5.036, -7.553, 3.561], [-5.036, -2.518, 3.561], [-2.518, -7.553, 3.561], [-2.518, -5.036, 3.561], [-5.036, -5.036, 3.561], [-5.044, -1.257, 4.448], [-5.045, -3.78, 4.451], [-2.51, -1.257, 4.448], [-2.512, -3.78, 4.452], [-2.508, -6.294, 4.448], [-5.042, -6.294, 4.448], [-3.775, -6.295, 5.288], [-3.779, -3.772, 5.293], [-1.26, -1.258, 5.385], [-3.777, -1.262, 5.29], [-6.296, -3.776, 5.392], [-6.293, -6.297, 5.397], [-3.779, -7.554, 6.137], [-3.778, -5.037, 6.139], [-3.777, -2.51, 6.142], [-1.261, -2.515, 6.312], [-6.294, -7.56, 6.314], [-6.296, -5.034, 6.316], [-2.617, -0.003, 7.124], [-2.612, -7.552, 7.124], [-2.613, -2.513, 7.127], [-4.943, -2.518, 7.128], [-4.944, -5.039, 7.128], [-2.612, -5.039, 7.127], [-2.977, -6.297, 7.929], [-4.588, -3.778, 7.936], [0.451, -1.263, 7.939], [-2.967, -1.26, 7.942], [-4.592, -6.297, 7.94], [-2.967, -3.774, 7.937], [-2.534, -6.284, 8.93], [-5.037, -3.784, 8.936], [-5.027, -6.298, 8.944], [-2.545, -1.258, 8.95], [-5.02, -1.272, 8.948], [-2.526, -3.773, 8.94], [-2.515, -1.223, 11.87], [-6.287, -5.002, 11.882], [-3.694, -3.772, 11.944], [-2.446, -7.55, 11.944], [-1.241, -2.851, 13.774], [-5.02, -6.631, 13.774], [-3.824, -1.697, 13.778], [-2.572, -5.472, 13.778], [-6.176, -4.943, 15.65], [-2.398, -1.169, 15.654], [-3.738, -3.787, 15.647], [-2.482, -7.561, 15.65], [-5.017, -6.627, 17.491], [-1.239, -2.852, 17.491], [-2.582, -5.475, 17.488], [-3.84, -1.702, 17.491], [-6.176, -4.94, 19.327], [-2.399, -1.164, 19.33], [-3.741, -3.789, 19.328], [-2.481, -7.567, 19.327], [-5.019, -6.632, 21.167], [-1.245, -2.85, 21.169], [-2.583, -5.476, 21.161], [-3.842, -1.696, 21.168], [-5.004, -10.787, -12.905], [-6.263, -7.012, -12.91], [-7.59, -9.631, -12.898], [-6.335, -13.411, -12.897], [-8.914, -12.487, -11.076], [-5.122, -8.706, -11.085], [-6.32, -11.257, -11.005], [-7.558, -7.477, -10.987], [-5.038, -12.591, -8.058], [-2.539, -7.547, -8.06], [-7.559, -10.065, -8.071], [-7.555, -12.58, -8.051], [-5.032, -7.546, -8.056], [-5.027, -10.082, -8.059], [-4.581, -15.105, -7.056], [-7.992, -10.067, -7.066], [-4.59, -12.59, -7.057], [-8.008, -12.581, -7.052], [-7.999, -15.105, -7.056], [-4.58, -10.071, -7.059], [-7.645, -11.322, -6.246], [-4.939, -11.327, -6.25], [-4.942, -13.848, -6.243], [-7.652, -13.842, -6.247], [-7.644, -8.808, -6.252], [-4.941, -8.816, -6.249], [-6.294, -8.804, -5.433], [-6.29, -11.327, -5.434], [-8.812, -13.848, -5.258], [-6.297, -13.843, -5.426], [-3.773, -8.81, -5.264], [-8.812, -11.322, -5.261], [-6.293, -10.065, -4.505], [-6.294, -7.55, -4.498], [-6.294, -12.58, -4.5], [-8.813, -12.586, -4.409], [-6.294, -15.102, -4.495], [-3.777, -10.065, -4.406], [-7.553, -12.589, -3.561], [-7.553, -10.071, -3.561], [-5.035, -12.589, -3.561], [-5.035, -10.071, -3.561], [-5.035, -7.553, -3.561], [-2.518, -7.553, -3.561], [-7.553, -11.33, -2.67], [-7.553, -8.812, -2.67], [-5.035, -11.33, -2.67], [-5.035, -8.812, -2.67], [-7.553, -13.848, -2.67], [-5.035, -13.848, -2.67], [-6.294, -13.848, -1.78], [-6.294, -11.33, -1.78], [-8.812, -13.848, -1.78], [-8.812, -11.33, -1.78], [-3.777, -8.812, -1.78], [-6.294, -8.812, -1.78], [-6.294, -12.589, -0.89], [-6.294, -10.071, -0.89], [-8.812, -12.589, -0.89], [-3.777, -10.071, -0.89], [-3.777, -7.553, -0.89], [-6.294, -7.553, -0.89], [-5.035, -15.106, 0.0], [-5.035, -12.589, 0.0], [-7.553, -15.106, 0.0], [-7.553, -12.589, 0.0], [-7.553, -10.071, 0.0], [-5.035, -10.071, 0.0], [-5.035, -13.848, 0.89], [-5.035, -11.33, 0.89], [-7.553, -13.848, 0.89], [-7.553, -11.33, 0.89], [-7.553, -8.812, 0.89], [-5.035, -8.812, 0.89], [-6.294, -8.812, 1.78], [-8.812, -13.848, 1.78], [-3.777, -8.812, 1.78], [-6.294, -13.848, 1.78], [-6.294, -11.33, 1.78], [-3.777, -11.33, 1.78], [-8.812, -15.106, 2.67], [-8.812, -12.589, 2.67], [-6.294, -15.106, 2.67], [-6.294, -12.589, 2.67], [-6.294, -10.071, 2.67], [-3.777, -10.071, 2.67], [-5.035, -10.071, 3.561], [-7.553, -15.106, 3.561], [-7.553, -10.071, 3.561], [-5.035, -15.106, 3.561], [-5.035, -12.589, 3.561], [-7.553, -12.589, 3.561], [-7.548, -8.809, 4.45], [-7.546, -11.332, 4.446], [-5.044, -8.809, 4.451], [-5.044, -11.333, 4.45], [-5.04, -13.848, 4.444], [-7.553, -13.848, 4.445], [-6.296, -13.85, 5.377], [-6.296, -11.337, 5.386], [-3.777, -8.819, 5.292], [-6.297, -8.816, 5.389], [-8.811, -11.329, 5.289], [-8.815, -13.845, 5.297], [-6.295, -15.108, 6.312], [-6.3, -12.593, 6.313], [-6.295, -10.075, 6.311], [-3.777, -10.08, 6.14], [-8.812, -15.107, 6.135], [-8.816, -12.587, 6.139], [-4.944, -7.553, 7.127], [-4.94, -15.111, 7.125], [-4.943, -10.079, 7.124], [-7.648, -10.072, 7.126], [-7.656, -12.59, 7.129], [-4.946, -12.591, 7.126], [-4.586, -13.85, 7.925], [-8.006, -11.327, 7.936], [-2.974, -8.813, 7.932], [-4.595, -8.818, 7.934], [-8.01, -13.851, 7.933], [-4.588, -11.332, 7.934], [-5.017, -13.836, 8.931], [-7.573, -11.331, 8.942], [-7.593, -13.849, 8.944], [-5.02, -8.82, 8.941], [-7.571, -8.818, 8.939], [-5.014, -11.325, 8.944], [-5.048, -8.785, 11.865], [-8.805, -12.552, 11.92], [-6.22, -11.334, 11.984], [-4.955, -15.1, 11.955], [-3.766, -10.398, 13.786], [-7.534, -14.188, 13.788], [-6.35, -9.244, 13.784], [-5.088, -13.032, 13.802], [-8.692, -12.495, 15.661], [-4.92, -8.715, 15.655], [-6.256, -11.338, 15.654], [-4.995, -15.122, 15.655], [-7.533, -14.184, 17.494], [-3.758, -10.404, 17.493], [-5.098, -13.03, 17.493], [-6.36, -9.252, 17.491], [-8.692, -12.495, 19.332], [-4.915, -8.718, 19.329], [-6.257, -11.344, 19.329], [-4.999, -15.12, 19.33], [-7.537, -14.184, 21.173], [-3.758, -10.409, 21.172], [-5.099, -13.029, 21.17], [-6.356, -9.255, 21.166]]}, "structure_relaxed_in_r2scan": {"lattice_angstrom": [[-5.035, 0.0, 0.0], [-5.035, -15.106, 0.0], [1.367, -1.682, 36.072]], "species": ["Si", "Si", "Sc", "Sc", "Sc", "Sc", "Si", "Si", "H", "H", "H", "H", "H", "H", "C", "C", "C", "C", "C", "C", "C", "C", "C", "C", "C", "C", "C", "C", "C", "C", "C", "C", "C", "C", "C", "C", "C", "C", "C", "C", "C", "C", "C", "C", "C", "C", "C", "C", "C", "C", "C", "C", "C", "C", "C", "C", "C", "C", "C", "C", "C", "C", "C", "C", "C", "C", "C", "C", "C", "C", "C", "C", "C", "C", "C", "C", "C", "C", "C", "C", "C", "C", "C", "C", "C", "C", "C", "C", "C", "C", "C", "C", "C", "C", "C", "C", "C", "C", "C", "C", "C", "C", "C", "C", "C", "C", "C", "C", "C", "C", "C", "C", "C", "C", "C", "C", "C", "C", "C", "C", "C", "C", "H", "H", "H", "H", "H", "H", "Si", "Si", "Sc", "Sc", "Sc", "Sc", "Si", "Si", "Si", "Si", "Sc", "Sc", "Sc", "Sc", "Si", "Si", "Si", "Si", "Sc", "Sc", "Sc", "Sc", "Si", "Si", "Si", "Si", "Sc", "Sc", "Sc", "Sc", "Si", "Si", "H", "H", "H", "H", "H", "H", "C", "C", "C", "C", "C", "C", "C", "C", "C", "C", "C", "C", "C", "C", "C", "C", "C", "C", "C", "C", "C", "C", "C", "C", "C", "C", "C", "C", "C", "C", "C", "C", "C", "C", "C", "C", "C", "C", "C", "C", "C", "C", "C", "C", "C", "C", "C", "C", "C", "C", "C", "C", "C", "C", "C", "C", "C", "C", "C", "C", "C", "C", "C", "C", "C", "C", "C", "C", "C", "C", "C", "C", "C", "C", "C", "C", "C", "C", "C", "C", "C", "C", "C", "C", "C", "C", "C", "C", "C", "C", "C", "C", "C", "C", "C", "C", "C", "C", "C", "C", "C", "C", "C", "C", "C", "C", "C", "C", "H", "H", "H", "H", "H", "H", "Si", "Si", "Sc", "Sc", "Sc", "Sc", "Si", "Si", "Si", "Si", "Sc", "Sc", "Sc", "Sc", "Si", "Si", "Si", "Si", "Sc", "Sc", "Sc", "Sc", "Si", "Si"], "cartesian_positions_angstrom": [[-2.489, -3.247, -12.959], [-3.75, 0.531, -12.955], [-5.062, -2.092, -12.974], [-3.8, -5.869, -12.974], [-6.376, -4.955, -11.146], [-2.606, -1.181, -11.143], [-3.801, -3.708, -11.058], [-5.068, 0.069, -11.057], [-2.552, -5.034, -8.057], [0.014, 0.003, -8.064], [-5.006, -2.517, -8.076], [-5.016, -5.042, -8.063], [-2.531, 0.003, -8.06], [-2.538, -2.527, -8.062], [-2.967, -7.555, -7.054], [-4.585, -2.512, -7.065], [-2.972, -5.038, -7.045], [-4.595, -5.037, -7.051], [-4.592, -7.556, -7.054], [-2.963, -2.52, -7.052], [-4.939, -3.769, -6.248], [-2.601, -3.778, -6.242], [-2.612, -6.299, -6.237], [-4.955, -6.297, -6.244], [-4.946, -1.259, -6.248], [-2.606, -1.261, -6.245], [-3.78, -1.262, -5.257], [-3.773, -3.777, -5.257], [-6.3, -6.3, -5.428], [-3.784, -6.298, -5.253], [-1.258, -1.261, -5.435], [-6.286, -3.769, -5.436], [-3.776, -2.519, -4.404], [-3.777, -0.005, -4.401], [-3.777, -5.037, -4.404], [-6.295, -5.032, -4.511], [-3.777, -7.557, -4.399], [-1.258, -2.514, -4.502], [-5.036, -5.036, -3.561], [-5.036, -2.518, -3.561], [-2.518, -5.036, -3.561], [-2.518, -2.518, -3.561], [-2.518, 0.0, -3.561], [0.0, 0.0, -3.561], [-5.036, -3.777, -2.67], [-5.036, -1.259, -2.67], [-2.518, -3.777, -2.67], [-2.518, -1.259, -2.67], [-5.036, -6.294, -2.67], [-2.518, -6.294, -2.67], [-3.777, -6.294, -1.78], [-3.777, -3.777, -1.78], [-6.294, -6.294, -1.78], [-6.294, -3.777, -1.78], [-1.259, -1.259, -1.78], [-3.777, -1.259, -1.78], [-3.777, -5.036, -0.89], [-3.777, -2.518, -0.89], [-6.294, -5.036, -0.89], [-1.259, -2.518, -0.89], [-1.259, 0.0, -0.89], [-3.777, 0.0, -0.89], [-2.518, -7.553, 0.0], [-2.518, -5.036, 0.0], [-5.036, -7.553, 0.0], [-5.036, -5.036, 0.0], [-5.036, -2.518, 0.0], [-2.518, -2.518, 0.0], [-2.518, -6.294, 0.89], [-2.518, -3.777, 0.89], [-5.036, -6.294, 0.89], [-5.036, -3.777, 0.89], [-5.036, -1.259, 0.89], [-2.518, -1.259, 0.89], [-3.777, -1.259, 1.78], [-6.294, -6.294, 1.78], [-1.259, -1.259, 1.78], [-3.777, -6.294, 1.78], [-3.777, -3.777, 1.78], [-1.259, -3.777, 1.78], [-6.294, -7.553, 2.67], [-6.294, -5.036, 2.67], [-3.777, -7.553, 2.67], [-3.777, -5.036, 2.67], [-3.777, -2.518, 2.67], [-1.259, -2.518, 2.67], [-2.518, -2.518, 3.561], [-5.036, -7.553, 3.561], [-5.036, -2.518, 3.561], [-2.518, -7.553, 3.561], [-2.518, -5.036, 3.561], [-5.036, -5.036, 3.561], [-5.041, -1.259, 4.448], [-5.04, -3.777, 4.448], [-2.508, -1.259, 4.448], [-2.511, -3.777, 4.448], [-2.508, -6.294, 4.453], [-5.044, -6.294, 4.453], [-3.776, -6.293, 5.294], [-3.775, -3.779, 5.294], [-1.257, -1.256, 5.391], [-3.774, -1.26, 5.293], [-6.293, -3.772, 5.388], [-6.293, -6.295, 5.393], [-3.78, -7.553, 6.145], [-3.778, -5.035, 6.148], [-3.775, -2.519, 6.147], [-1.256, -2.515, 6.321], [-6.293, -7.554, 6.319], [-6.293, -5.034, 6.316], [-2.603, -0.003, 7.128], [-2.608, -7.556, 7.132], [-2.604, -2.516, 7.134], [-4.946, -2.52, 7.139], [-4.948, -5.037, 7.136], [-2.605, -5.035, 7.132], [-2.972, -6.296, 7.937], [-4.587, -3.779, 7.947], [0.455, -1.26, 7.94], [-2.961, -1.258, 7.941], [-4.597, -6.294, 7.955], [-2.964, -3.775, 7.941], [-2.538, -6.289, 8.945], [-5.034, -3.773, 8.949], [-5.024, -6.293, 8.963], [-2.54, -1.269, 8.949], [-5.012, -1.272, 8.95], [-2.52, -3.772, 8.943], [-2.519, -1.242, 11.899], [-6.298, -5.023, 11.891], [-3.722, -3.766, 11.965], [-2.47, -7.548, 11.975], [-1.265, -2.86, 13.811], [-5.044, -6.636, 13.811], [-3.838, -1.706, 13.795], [-2.582, -5.479, 13.789], [-6.176, -4.93, 15.678], [-2.398, -1.155, 15.681], [-3.734, -3.798, 15.678], [-2.478, -7.572, 15.679], [-5.034, -6.622, 17.52], [-1.256, -2.845, 17.52], [-2.58, -5.485, 17.53], [-3.838, -1.71, 17.53], [-6.16, -4.924, 19.379], [-2.385, -1.148, 19.381], [-3.707, -3.788, 19.39], [-2.448, -7.565, 19.39], [-5.005, -6.613, 21.23], [-1.23, -2.835, 21.232], [-2.564, -5.48, 21.229], [-3.824, -1.702, 21.231], [-5.006, -10.802, -12.95], [-6.262, -7.024, -12.958], [-7.579, -9.645, -12.97], [-6.323, -13.421, -12.971], [-8.9, -12.514, -11.126], [-5.117, -8.732, -11.138], [-6.324, -11.258, -11.05], [-7.574, -7.48, -11.055], [-5.033, -12.597, -8.065], [-2.541, -7.551, -8.061], [-7.561, -10.07, -8.06], [-7.564, -12.587, -8.059], [-5.028, -7.542, -8.062], [-5.022, -10.082, -8.051], [-4.595, -15.104, -7.058], [-7.992, -10.07, -7.054], [-4.594, -12.593, -7.06], [-8.004, -12.583, -7.054], [-8.003, -15.105, -7.052], [-4.583, -10.072, -7.046], [-7.64, -11.328, -6.239], [-4.944, -11.335, -6.242], [-4.95, -13.848, -6.241], [-7.646, -13.842, -6.242], [-7.638, -8.81, -6.24], [-4.946, -8.813, -6.238], [-6.293, -8.807, -5.428], [-6.292, -11.333, -5.43], [-8.816, -13.85, -5.252], [-6.297, -13.838, -5.43], [-3.773, -8.815, -5.254], [-8.811, -11.334, -5.254], [-6.295, -10.07, -4.507], [-6.294, -7.554, -4.498], [-6.296, -12.586, -4.498], [-8.811, -12.592, -4.4], [-6.294, -15.104, -4.511], [-3.776, -10.073, -4.403], [-7.553, -12.589, -3.561], [-7.553, -10.071, -3.561], [-5.035, -12.589, -3.561], [-5.035, -10.071, -3.561], [-5.035, -7.553, -3.561], [-2.518, -7.553, -3.561], [-7.553, -11.33, -2.67], [-7.553, -8.812, -2.67], [-5.035, -11.33, -2.67], [-5.035, -8.812, -2.67], [-7.553, -13.848, -2.67], [-5.035, -13.848, -2.67], [-6.294, -13.848, -1.78], [-6.294, -11.33, -1.78], [-8.812, -13.848, -1.78], [-8.812, -11.33, -1.78], [-3.777, -8.812, -1.78], [-6.294, -8.812, -1.78], [-6.294, -12.589, -0.89], [-6.294, -10.071, -0.89], [-8.812, -12.589, -0.89], [-3.777, -10.071, -0.89], [-3.777, -7.553, -0.89], [-6.294, -7.553, -0.89], [-5.035, -15.106, 0.0], [-5.035, -12.589, 0.0], [-7.553, -15.106, 0.0], [-7.553, -12.589, 0.0], [-7.553, -10.071, 0.0], [-5.035, -10.071, 0.0], [-5.035, -13.848, 0.89], [-5.035, -11.33, 0.89], [-7.553, -13.848, 0.89], [-7.553, -11.33, 0.89], [-7.553, -8.812, 0.89], [-5.035, -8.812, 0.89], [-6.294, -8.812, 1.78], [-8.812, -13.848, 1.78], [-3.777, -8.812, 1.78], [-6.294, -13.848, 1.78], [-6.294, -11.33, 1.78], [-3.777, -11.33, 1.78], [-8.812, -15.106, 2.67], [-8.812, -12.589, 2.67], [-6.294, -15.106, 2.67], [-6.294, -12.589, 2.67], [-6.294, -10.071, 2.67], [-3.777, -10.071, 2.67], [-5.035, -10.071, 3.561], [-7.553, -15.106, 3.561], [-7.553, -10.071, 3.561], [-5.035, -15.106, 3.561], [-5.035, -12.589, 3.561], [-7.553, -12.589, 3.561], [-7.547, -8.811, 4.447], [-7.543, -11.33, 4.448], [-5.042, -8.811, 4.448], [-5.044, -11.33, 4.448], [-5.043, -13.848, 4.451], [-7.544, -13.848, 4.451], [-6.294, -13.848, 5.388], [-6.294, -11.331, 5.394], [-3.776, -8.812, 5.293], [-6.294, -8.815, 5.39], [-8.811, -11.331, 5.291], [-8.811, -13.844, 5.294], [-6.288, -15.101, 6.319], [-6.295, -12.594, 6.32], [-6.293, -10.072, 6.323], [-3.778, -10.072, 6.144], [-8.806, -15.106, 6.14], [-8.815, -12.586, 6.144], [-4.947, -7.553, 7.138], [-4.938, -15.107, 7.131], [-4.945, -10.07, 7.138], [-7.642, -10.068, 7.135], [-7.646, -12.586, 7.131], [-4.947, -12.588, 7.135], [-4.588, -13.848, 7.946], [-8.003, -11.326, 7.942], [-2.974, -8.812, 7.941], [-4.595, -8.812, 7.95], [-7.999, -13.85, 7.94], [-4.589, -11.33, 7.948], [-5.01, -13.84, 8.959], [-7.585, -11.319, 8.956], [-7.584, -13.85, 8.953], [-5.025, -8.819, 8.954], [-7.574, -8.824, 8.949], [-5.008, -11.33, 8.96], [-5.049, -8.8, 11.897], [-8.822, -12.572, 11.9], [-6.247, -11.326, 11.987], [-4.98, -15.1, 11.982], [-3.788, -10.412, 13.815], [-7.561, -14.189, 13.816], [-6.362, -9.256, 13.798], [-5.099, -13.035, 13.799], [-8.694, -12.483, 15.683], [-4.918, -8.705, 15.681], [-6.253, -11.35, 15.681], [-4.992, -15.129, 15.68], [-7.551, -14.176, 17.521], [-3.775, -10.398, 17.521], [-5.098, -13.04, 17.532], [-6.358, -9.262, 17.531], [-8.678, -12.478, 19.382], [-4.901, -8.702, 19.38], [-6.225, -11.342, 19.391], [-4.966, -15.119, 19.391], [-7.523, -14.166, 21.233], [-3.745, -10.391, 21.232], [-5.081, -13.033, 21.233], [-6.34, -9.258, 21.231]]}}, {"contact_face": "(110)", "contact_strains_percent": [3.1, -5.6], "area_angstrom2": 38.0, "formula": "C132H12Sc16Si16", "electron_barrier_eV": 2.12, "hole_barrier_eV": 3.18, "interface_energy_J_per_m2": 1.91, "k_mesh": [6, 4, 1], "largest_force_eV_per_angstrom": 0.31, "relaxation_settled": true, "thickest_mixed_layer_angstrom": 0.0, "contact_atoms": 32, "contact_atoms_over_3.6_angstrom_from_the_semiconductors": 28, "structure_from_the_learned_potential": {"lattice_angstrom": [[5.035, 0.0, 0.0], [0.0, 7.553, 0.0], [-2.314, -2.292, 37.437]], "species": ["Sc", "Sc", "Si", "Si", "Si", "Si", "Sc", "Sc", "H", "H", "H", "H", "H", "H", "C", "C", "C", "C", "C", "C", "C", "C", "C", "C", "C", "C", "C", "C", "C", "C", "C", "C", "C", "C", "C", "C", "C", "C", "C", "C", "C", "C", "C", "C", "C", "C", "C", "C", "C", "C", "C", "C", "C", "C", "C", "C", "C", "C", "C", "C", "C", "C", "C", "C", "C", "C", "C", "C", "C", "C", "C", "C", "C", "C", "C", "C", "C", "C", "C", "C", "C", "C", "C", "C", "C", "C", "C", "C", "C", "C", "C", "C", "C", "C", "C", "C", "C", "C", "C", "C", "C", "C", "C", "C", "C", "C", "C", "C", "C", "C", "C", "C", "C", "C", "C", "C", "C", "C", "C", "C", "C", "C", "C", "C", "C", "C", "C", "C", "C", "C", "C", "C", "C", "C", "C", "C", "C", "C", "C", "C", "C", "C", "C", "C", "C", "C", "H", "H", "H", "H", "H", "H", "Sc", "Sc", "Si", "Si", "Si", "Si", "Sc", "Sc", "Sc", "Sc", "Si", "Si", "Si", "Si", "Sc", "Sc", "Sc", "Sc", "Si", "Si", "Si", "Si", "Sc", "Sc"], "cartesian_positions_angstrom": [[1.232, 5.074, -14.102], [1.233, 1.297, -14.096], [3.84, 5.074, -13.008], [3.843, 1.295, -12.994], [2.484, 6.963, -12.43], [2.485, 3.185, -12.429], [5.028, 6.934, -11.458], [5.029, 3.209, -11.462], [1.283, 1.253, -9.827], [3.746, 1.266, -9.821], [3.68, 3.792, -9.798], [1.367, 3.79, -9.798], [3.686, 6.276, -9.8], [1.358, 6.265, -9.807], [4.223, 3.774, -8.829], [4.222, 6.297, -8.827], [0.822, 6.298, -8.832], [0.82, 3.773, -8.828], [4.22, 1.261, -8.824], [0.812, 1.26, -8.824], [3.874, 5.034, -8.012], [1.173, 2.516, -8.017], [3.869, 7.557, -8.014], [3.868, 2.518, -8.012], [1.168, 7.555, -8.012], [1.165, 5.034, -8.014], [2.519, -0.001, -7.206], [2.52, 2.522, -7.21], [2.521, 5.034, -7.213], [5.04, 2.516, -7.024], [-0.002, 0.003, -7.024], [5.039, 5.034, -7.024], [2.519, 3.779, -6.28], [2.519, 6.288, -6.279], [2.52, 1.26, -6.283], [5.036, 3.778, -6.173], [0.002, 6.297, -6.174], [0.003, 1.258, -6.169], [3.765, 6.291, -5.338], [1.271, 3.779, -5.342], [3.768, 3.78, -5.342], [1.274, 6.291, -5.339], [3.763, 1.262, -5.336], [1.275, 1.257, -5.34], [3.762, 7.552, -4.449], [3.766, 5.034, -4.446], [1.27, 5.033, -4.446], [1.267, 2.518, -4.448], [3.768, 2.523, -4.447], [1.274, 7.554, -4.447], [2.518, 0.0, -3.561], [2.518, 2.518, -3.561], [2.518, 5.036, -3.561], [0.0, 0.0, -3.561], [0.0, 2.518, -3.561], [0.0, 5.036, -3.561], [2.518, 1.259, -2.67], [2.518, 3.777, -2.67], [2.518, 6.294, -2.67], [0.0, 1.259, -2.67], [0.0, 3.777, -2.67], [5.036, 6.294, -2.67], [3.777, 6.294, -1.78], [3.777, 1.259, -1.78], [3.777, 3.777, -1.78], [1.259, 6.294, -1.78], [1.259, 1.259, -1.78], [1.259, 3.777, -1.78], [3.777, 7.553, -0.89], [3.777, 2.518, -0.89], [3.777, 5.036, -0.89], [1.259, 7.553, -0.89], [1.259, 2.518, -0.89], [1.259, 5.036, -0.89], [0.0, 5.036, 0.0], [0.0, 0.0, 0.0], [0.0, 2.518, 0.0], [2.518, 5.036, 0.0], [2.518, 0.0, 0.0], [2.518, 2.518, 0.0], [0.0, 6.294, 0.89], [0.0, 1.259, 0.89], [0.0, 3.777, 0.89], [2.518, 6.294, 0.89], [2.518, 1.259, 0.89], [2.518, 3.777, 0.89], [1.259, 3.777, 1.78], [1.259, 6.294, 1.78], [1.259, 1.259, 1.78], [3.777, 3.777, 1.78], [3.777, 6.294, 1.78], [3.777, 1.259, 1.78], [1.259, 5.036, 2.67], [1.259, 7.553, 2.67], [1.259, 2.518, 2.67], [3.777, 5.036, 2.67], [3.777, 7.553, 2.67], [3.777, 2.518, 2.67], [2.518, 2.518, 3.561], [2.518, 5.036, 3.561], [2.518, 0.0, 3.561], [5.036, 2.518, 3.561], [5.036, 5.036, 3.561], [5.036, 0.0, 3.561], [2.516, 6.293, 4.441], [2.521, 1.26, 4.442], [2.516, 3.778, 4.443], [5.034, 6.296, 4.454], [5.035, 1.26, 4.453], [5.036, 3.774, 4.452], [1.272, 6.295, 5.336], [1.275, 1.26, 5.333], [1.272, 3.775, 5.337], [3.761, 6.29, 5.334], [3.761, 3.777, 5.332], [3.763, 1.262, 5.335], [3.764, 5.031, 6.226], [1.275, 0.003, 6.223], [3.766, 7.55, 6.22], [3.756, 2.52, 6.225], [1.273, 2.517, 6.227], [1.272, 5.035, 6.224], [5.036, 5.034, 7.058], [0.002, 7.551, 7.061], [5.029, 2.521, 7.064], [2.516, 5.035, 7.166], [2.524, -0.004, 7.161], [2.515, 2.518, 7.169], [0.007, 1.261, 7.906], [5.035, 3.778, 7.917], [-0.0, 6.292, 7.911], [2.515, 1.254, 8.091], [2.516, 6.294, 8.092], [2.519, 3.779, 8.095], [1.165, 1.26, 8.904], [1.165, 6.29, 8.902], [1.169, 3.778, 8.9], [3.864, 6.291, 8.897], [3.875, 1.256, 8.894], [3.869, 3.78, 8.906], [4.216, 2.513, 9.712], [0.82, -0.0, 9.711], [0.814, 2.52, 9.713], [0.811, 5.032, 9.713], [4.226, -0.007, 9.704], [4.214, 5.042, 9.719], [3.655, 2.509, 10.675], [1.372, 2.509, 10.676], [1.339, 0.027, 10.691], [3.718, 0.036, 10.696], [1.294, 5.013, 10.707], [3.75, 5.025, 10.729], [0.016, 6.579, 12.291], [5.034, 2.767, 12.363], [2.559, 6.561, 13.3], [2.543, 2.785, 13.314], [1.192, 4.684, 13.863], [1.195, 0.884, 13.87], [3.8, 4.674, 14.974], [3.801, 0.892, 14.978], [1.32, 2.785, 15.927], [1.326, 6.558, 15.934], [3.932, 2.783, 17.035], [3.933, 6.559, 17.037], [2.509, 0.896, 17.566], [2.51, 4.67, 17.567], [0.079, 0.894, 18.684], [0.08, 4.668, 18.684], [2.638, 2.782, 19.628], [2.637, 6.559, 19.627], [0.208, 2.781, 20.744], [0.207, 6.558, 20.743], [3.821, 0.894, 21.275], [3.821, 4.671, 21.274], [1.394, 0.889, 22.381], [1.394, 4.673, 22.38]]}, "structure_relaxed_in_r2scan": {"lattice_angstrom": [[5.035, 0.0, 0.0], [0.0, 7.553, 0.0], [-2.368, -2.302, 37.775]], "species": ["Sc", "Sc", "Si", "Si", "Si", "Si", "Sc", "Sc", "H", "H", "H", "H", "H", "H", "C", "C", "C", "C", "C", "C", "C", "C", "C", "C", "C", "C", "C", "C", "C", "C", "C", "C", "C", "C", "C", "C", "C", "C", "C", "C", "C", "C", "C", "C", "C", "C", "C", "C", "C", "C", "C", "C", "C", "C", "C", "C", "C", "C", "C", "C", "C", "C", "C", "C", "C", "C", "C", "C", "C", "C", "C", "C", "C", "C", "C", "C", "C", "C", "C", "C", "C", "C", "C", "C", "C", "C", "C", "C", "C", "C", "C", "C", "C", "C", "C", "C", "C", "C", "C", "C", "C", "C", "C", "C", "C", "C", "C", "C", "C", "C", "C", "C", "C", "C", "C", "C", "C", "C", "C", "C", "C", "C", "C", "C", "C", "C", "C", "C", "C", "C", "C", "C", "C", "C", "C", "C", "C", "C", "C", "C", "C", "C", "C", "C", "C", "C", "H", "H", "H", "H", "H", "H", "Sc", "Sc", "Si", "Si", "Si", "Si", "Sc", "Sc", "Sc", "Sc", "Si", "Si", "Si", "Si", "Sc", "Sc", "Sc", "Sc", "Si", "Si", "Si", "Si", "Sc", "Sc"], "cartesian_positions_angstrom": [[1.258, 5.075, -14.279], [1.256, 1.297, -14.29], [3.855, 5.075, -13.166], [3.857, 1.297, -13.188], [2.508, 6.971, -12.511], [2.51, 3.178, -12.512], [5.065, 6.97, -11.736], [5.066, 3.18, -11.742], [1.275, 1.259, -9.832], [3.757, 1.26, -9.842], [3.727, 3.779, -9.823], [1.32, 3.791, -9.823], [3.732, 6.291, -9.824], [1.315, 6.277, -9.827], [4.226, 3.772, -8.837], [4.224, 6.301, -8.834], [0.817, 6.295, -8.84], [0.821, 3.78, -8.836], [4.218, 1.258, -8.843], [0.813, 1.257, -8.83], [3.872, 5.036, -8.026], [1.169, 2.52, -8.025], [3.867, 7.558, -8.021], [3.868, 2.514, -8.023], [1.17, 7.549, -8.02], [1.175, 5.039, -8.02], [2.519, 0.003, -7.211], [2.518, 2.522, -7.218], [2.526, 5.032, -7.212], [5.037, 2.517, -7.032], [0.0, 0.002, -7.03], [5.039, 5.035, -7.033], [2.519, 3.776, -6.286], [2.519, 6.292, -6.291], [2.52, 1.263, -6.291], [5.037, 3.778, -6.179], [0.004, 6.295, -6.181], [-0.001, 1.26, -6.178], [3.765, 6.295, -5.347], [1.274, 3.776, -5.342], [3.765, 3.779, -5.343], [1.278, 6.296, -5.345], [3.761, 1.259, -5.341], [1.275, 1.258, -5.346], [3.763, 7.552, -4.451], [3.763, 5.038, -4.452], [1.272, 5.036, -4.453], [1.271, 2.515, -4.451], [3.763, 2.519, -4.45], [1.273, 7.555, -4.451], [2.518, 0.0, -3.561], [2.518, 2.518, -3.561], [2.518, 5.036, -3.561], [0.0, 0.0, -3.561], [0.0, 2.518, -3.561], [0.0, 5.036, -3.561], [2.518, 1.259, -2.67], [2.518, 3.777, -2.67], [2.518, 6.294, -2.67], [0.0, 1.259, -2.67], [0.0, 3.777, -2.67], [5.036, 6.294, -2.67], [3.777, 6.294, -1.78], [3.777, 1.259, -1.78], [3.777, 3.777, -1.78], [1.259, 6.294, -1.78], [1.259, 1.259, -1.78], [1.259, 3.777, -1.78], [3.777, 7.553, -0.89], [3.777, 2.518, -0.89], [3.777, 5.036, -0.89], [1.259, 7.553, -0.89], [1.259, 2.518, -0.89], [1.259, 5.036, -0.89], [0.0, 5.036, 0.0], [0.0, 0.0, 0.0], [0.0, 2.518, 0.0], [2.518, 5.036, 0.0], [2.518, 0.0, 0.0], [2.518, 2.518, 0.0], [0.0, 6.294, 0.89], [0.0, 1.259, 0.89], [0.0, 3.777, 0.89], [2.518, 6.294, 0.89], [2.518, 1.259, 0.89], [2.518, 3.777, 0.89], [1.259, 3.777, 1.78], [1.259, 6.294, 1.78], [1.259, 1.259, 1.78], [3.777, 3.777, 1.78], [3.777, 6.294, 1.78], [3.777, 1.259, 1.78], [1.259, 5.036, 2.67], [1.259, 7.553, 2.67], [1.259, 2.518, 2.67], [3.777, 5.036, 2.67], [3.777, 7.553, 2.67], [3.777, 2.518, 2.67], [2.518, 2.518, 3.561], [2.518, 5.036, 3.561], [2.518, 0.0, 3.561], [5.036, 2.518, 3.561], [5.036, 5.036, 3.561], [5.036, 0.0, 3.561], [2.518, 6.294, 4.451], [2.521, 1.259, 4.451], [2.519, 3.776, 4.451], [5.032, 6.295, 4.459], [5.034, 1.26, 4.458], [5.034, 3.775, 4.456], [1.27, 6.293, 5.346], [1.272, 1.259, 5.342], [1.27, 3.776, 5.344], [3.763, 6.292, 5.348], [3.764, 3.778, 5.345], [3.764, 1.26, 5.347], [3.759, 5.033, 6.238], [1.275, 0.002, 6.235], [3.761, 7.552, 6.234], [3.759, 2.519, 6.235], [1.276, 2.518, 6.235], [1.273, 5.034, 6.236], [5.034, 5.035, 7.068], [-0.0, 7.551, 7.072], [5.034, 2.52, 7.073], [2.516, 5.034, 7.18], [2.52, -0.0, 7.178], [2.516, 2.519, 7.183], [0.003, 1.259, 7.92], [5.033, 3.779, 7.926], [-0.003, 6.292, 7.921], [2.52, 1.257, 8.108], [2.517, 6.294, 8.106], [2.519, 3.778, 8.112], [1.167, 1.26, 8.916], [1.165, 6.294, 8.91], [1.166, 3.776, 8.914], [3.866, 6.29, 8.915], [3.874, 1.256, 8.917], [3.869, 3.782, 8.921], [4.217, 2.517, 9.729], [0.815, -0.003, 9.725], [0.811, 2.52, 9.729], [0.809, 5.038, 9.723], [4.223, -0.007, 9.728], [4.214, 5.04, 9.739], [3.696, 2.513, 10.708], [1.32, 2.512, 10.714], [1.294, 0.014, 10.721], [3.731, 0.016, 10.719], [1.275, 5.029, 10.723], [3.743, 5.029, 10.739], [-0.01, 6.538, 12.52], [5.014, 2.782, 12.584], [2.548, 6.544, 13.333], [2.534, 2.776, 13.349], [1.193, 4.669, 14.006], [1.19, 0.875, 13.987], [3.793, 4.667, 15.109], [3.79, 0.877, 15.101], [1.318, 2.768, 16.042], [1.32, 6.553, 16.05], [3.931, 2.771, 17.158], [3.93, 6.549, 17.162], [2.486, 0.885, 17.718], [2.487, 4.659, 17.718], [0.053, 0.885, 18.822], [0.053, 4.659, 18.821], [2.629, 2.772, 19.771], [2.628, 6.549, 19.771], [0.196, 2.772, 20.875], [0.195, 6.549, 20.874], [3.787, 0.884, 21.434], [3.787, 4.66, 21.433], [1.362, 0.889, 22.548], [1.362, 4.655, 22.547]]}}], "notes_on_the_results": {"notes": ["at hole barriers under 0.59 eV the Fermi level is inside r²SCAN's own valence band, whose holes may hold the barrier up"]}, "run_times": ["structure search with the learned potential PET-MAD, 3 runs (152 to 216 atoms): 876 to 1,159 s each on 16 vCPUs (AMD EPYC, Intel Xeon).", "r²SCAN relaxation in our DFT code, 3 runs (152 to 216 atoms): 193 to 627 s each on 16 vCPUs (Intel Xeon).", "r²SCAN single point in our DFT code, 2 runs (176 to 216 atoms): 588 to 1,056 s each on 16 vCPUs (Intel Xeon).", "relaxation with the learned potential PET-MAD (304 atoms): 24 s on 16 vCPUs (Intel Xeon).", "r²SCAN relaxation in our DFT code (304 atoms): 342 s on 16 vCPUs (Intel Xeon).", "r²SCAN single point in our DFT code (304 atoms): 187 s on 16 vCPUs (Intel Xeon)."]}